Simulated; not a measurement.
{"step": "SiCl* → Cl* + Si*", "face": "Rh(100)", "about": "Part of a network of reactions for the thermal atomic layer deposition of Rh on itself. The slab was cut from the crystal at rev-vdW-DF2's lattice (a = 3.811 Å), and is 7.6 Å thick, with its lowest 60% of atoms held. In rev-vdW-DF2 its surface energy is 14% above that of the lowest face that was tried, (111). In rev-vdW-DF2's tests of this slab with Cl, CO and an adatom, a finer k-mesh than the energies' moved an energy of adsorption by up to 0.01 eV (0.6%), a wider cell (where the site was the same) by 0.007 eV (0.4%), and more held layers by 0.02 eV (1.1%), where the percentages are of those energies' mean size.", "method": "Plane-wave PAW DFT in our DFT code. rev-vdW-DF2 made the structures and vibrations, from starts that learned potentials proposed, and r²SCAN+rVV10, optB88-vdW and RPBE are single points on those structures. optB88-vdW is close kin to rev-vdW-DF2, so their agreement shows little, and RPBE has no dispersion, so it binds large fragments too weakly. A star marks what is adsorbed. Each fragment is alone in its cell on a clean face, where a film that grows is crowded and rough. Energies are electronic, with no zero-point energy unless they say so. The slab is Rh80, with its lowest 48 atoms held, in a cell of 1.16 nm² by 25 Å, with a dipole correction. Its k-mesh is 2×2 shifted for structures and 3×3 for energies, which are extrapolated from a Gaussian smearing of 0.2 eV. Each energy had a search for lower electronic states. rev-vdW-DF2's also tested for a magnet, and the other methods have spin only where it found one. Wavenumbers are with the slab held still, so by the reduced mass the stretch of a bond to one of its atoms is too low, by up to about half where that atom is much the lighter. Reactants and products are each at their lowest found, and apart, from runs that aren't among those timed here. Atoms count as bonded within 1.22 times the sum of their covalent radii plus 0.1 Å, and hollows of different stacking aren't told apart.", "search": "The learned potential PET-MAD began 18 scans and 40 guesses with the bonds half made, and refined the lowest, which it also tried at 24 other places. Another learned potential climbed from 32 copies of the lowest tops. DFT tried 1 of the lowest paths, and a lower one may exist. Moves between sites and conformers are taken to be faster than the step. One calculator jumped between all these structures, which is the likely cause of any warning on its trajectory's energy.", "known_errors": ["Against 15 barriers of small molecules on Ru, Rh, Ir and NiAl, derived from measurements (three are those of functionals that match molecular beams, one of them RPBE), the mean absolute error was 0.41 eV (46% of the mean size) in rev-vdW-DF2, 0.50 (55%) in r²SCAN+rVV10, 0.35 (39%) in optB88-vdW and 0.16 (18%) in RPBE. On average rev-vdW-DF2 put the 7 from the gas 0.56 eV (77%) too low, the 5 splittings on the surface 0.29 eV (31%) too low and the 3 recombinations 0.28 eV (22%) too high. In rev-vdW-DF2, 29 differences between them of over 0.2 eV (0.87 on average) were 58% off, and 86% had the right sign. So rev-vdW-DF2 missed our pass mark (0.2 eV and 25%, with differences under 50% off and 85% right in sign). RPBE met it. Trends between faces are barely tested. No measured case had a halogen, a precursor or a large ligand, or was on Mo or a silicide.", "A random 162 steps were searched again on PET-MAD alone, about three times as hard and from another seed. In rev-vdW-DF2 its top was over 0.1 eV lower (about 14% of a typical barrier) in 24, and that much higher in 11. Only 10 of the lower ones were converged saddles that lead to the products, and those were at most 0.5 eV lower.", "As a test of the program alone, VASP made r²SCAN+rVV10 single points on the same structures for 1099 steps of smaller fragments without spin. Its barriers differed from our DFT code's by a mean 0.004 eV (0.6% of their mean size), and by at most 0.03."], "outcome": "The top is a saddle that was converged on DFT's forces, with a negative curvature along its mode. DFT relaxations from its two sides gave the structures before and after it. Those could stop at 0.05 eV/Å, so either may be a shelf and no true minimum.", "top_above_the_reactants_eV": {"rev-vdW-DF2": 0.76, "r²SCAN+rVV10": 0.82, "optB88-vdW": 0.76, "RPBE": 0.99, "range": "0.23 eV, 28% of their mean size (0.06 eV without RPBE)"}, "reaction_energy_eV": {"rev-vdW-DF2": -0.25, "r²SCAN+rVV10": -0.38, "optB88-vdW": -0.2, "RPBE": 0.19, "range": "0.57 eV, 224% of their mean size (0.18 eV without RPBE)", "signs": "differ, but only by RPBE's"}, "rates": {"about": "By transition-state theory, at kT/h over the highest in free energy of the top and the two sides, with no tunnelling, diffusion or count of equivalent paths. Where two fragments meet, a constant is per site, and is to be multiplied by both coverages. The adsorbate's atoms vibrate harmonically on a rigid slab, with imaginary modes and those under 50 cm⁻¹ raised to that, which understates the entropy of what is loosely bound.", "°C": [200, 300, 400], "forward": {"rev-vdW-DF2_zero_point_change_to_the_top_eV": -0.02, "rev-vdW-DF2_prefactor_over_the_top_at_300_°C_per_s": "2.5e+12", "log10_rate_constant_per_s": {"rev-vdW-DF2": [4.5, 5.9, 6.9], "r²SCAN+rVV10": [3.9, 5.4, 6.4], "optB88-vdW": [4.5, 5.9, 6.8], "RPBE": [2.1, 3.9, 5.2], "range": [2.4, 2.0, 1.7], "range_without_RPBE": [0.6, 0.5, 0.5]}}, "backward": {"rev-vdW-DF2_zero_point_change_to_the_top_eV": -0.01, "rev-vdW-DF2_prefactor_over_the_top_at_300_°C_per_s": "6.1e+12", "log10_rate_constant_per_s": {"rev-vdW-DF2": [2.1, 4.0, 5.3], "r²SCAN+rVV10": [0.2, 2.4, 4.0], "optB88-vdW": [2.7, 4.5, 5.7], "RPBE": [4.4, 5.8, 6.9], "range": [4.2, 3.4, 2.9], "range_without_RPBE": [2.5, 2.1, 1.7]}}}, "in_rev-vdW-DF2": {"apart": {"SiCl*": "Si to 4 Rh", "Cl*": "Cl to 4 Rh", "Si*": "Si to 4 Rh"}, "along_the_path": {"before": {"eV_against_the_top_on_the_structures_mesh": -0.71, "parting_Si1–Cl2_Å": 2.06, "bonded": "Si to 4 Rh"}, "top": {"eV_against_the_top_on_the_structures_mesh": 0.0, "parting_Si1–Cl2_Å": 2.67, "bonded": "Si to 4 Rh; Cl to 1 Rh"}, "after": {"eV_against_the_top_on_the_structures_mesh": -0.95, "parting_Si1–Cl2_Å": 4.0, "bonded": "Si to 4 Rh; Cl to 4 Rh"}}, "at_the_top": {"bonds_to_the_slab_Å": {"Si1–Rh(s)": [2.34, 2.34, 2.34, 2.37], "Cl2–Rh(s)": [2.37]}, "own_bonds_Å": {"Si1–Cl2": 2.67}, "bader_charge_e": 0.44, "bader_charges_e": {"Si1": 0.88, "Cl2": -0.45}, "work_function_eV": {"clean": 5.37, "with_it": 5.49}, "d_band_centre_of_the_bonded_atoms_when_clean_eV": -1.69, "largest_move_of_a_slab_atom_Å": 0.13, "wavenumbers_cm-1": "98i 24 234 262 270 278", "structure_Å": "Si1 0.00 0.00 1.36; Cl2 1.62 -1.84 2.43; Rh(s) 1.41 1.37 0.08; Rh(s) 1.43 -1.42 0.11; Rh(s) -1.38 1.38 0.07; Rh(s) -1.36 -1.40 0.07"}}, "run_times": ["a search for a fragment's poses with the learned potential PET-MAD (82 atoms): 165 s on 16 vCPUs (AMD EPYC).", "a search for a step's saddles with the learned potential PET-MAD (82 atoms): 670 s on 16 vCPUs (AMD EPYC).", "rev-vdW-DF2 search for a saddle and its ends in our DFT code, with the learned potential PET-MAD choosing the steps (82 atoms): 564 s on 16 vCPUs (AMD EPYC).", "rev-vdW-DF2 relaxation of a slab in our DFT code (80 atoms): 67 s on 16 vCPUs (Intel Xeon).", "rev-vdW-DF2 single point on a slab in our DFT code, with a search for lower electronic states, 3 runs (80 to 82 atoms): 36 to 826 s each on 16 vCPUs (AMD EPYC, Intel Xeon).", "r²SCAN+rVV10 single point on a slab in our DFT code, with a search for lower electronic states, 2 runs (80 to 82 atoms): 157 to 239 s each on 16 vCPUs (AMD EPYC, Intel Xeon).", "optB88-vdW single point on a slab in our DFT code, with a search for lower electronic states, 2 runs (80 to 82 atoms): 82 to 129 s each on 16 vCPUs (Intel Xeon).", "RPBE single point on a slab in our DFT code, with a search for lower electronic states, 2 runs (80 to 82 atoms): 83 to 153 s each on 16 vCPUs (AMD EPYC, Intel Xeon).", "searches for saddles and their ends with a learned potential, and not DFT (82 atoms): 19 s on one shared H100.", "rev-vdW-DF2 force constants of an adsorbate by finite differences in our DFT code (82 atoms): 275 s on 16 vCPUs (Intel Xeon)."]}